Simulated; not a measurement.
{"formula": "Ca2Y2Au3", "space_group": "R-3m", "property": "Bader charges", "method": {"name": "r²SCAN, with Bader's analysis of the density", "program": "our DFT code", "known_error": "In our tests on over 100 crystals, our DFT code's and VASP's mean charges of an element differed by 0.01 e in the median, and by about 0.3 e at most, in perchlorates, where our DFT code's match a calculation with all the electrons."}, "notes": ["Sites are numbered by element in the order of the structure's list, and are given only where an element's atoms differ by 0.05 e or more.", "A Bader charge is not an oxidation state: in a salt it's usually smaller, and in an alloy it also counts how the atoms share the space.", "Our own script averages the atoms' charges, and gives any maximum of the density on a bond between two like atoms of a non-metal or metalloid to those atoms.", "Electrons between the atoms, as in an electride, count as an atom's unless the density has a maximum there.", "The values leave out spin–orbit coupling."], "values": {"mean_charges_e": {"Ca": 1.36, "Y": 1.61, "Au": -1.98}, "charges_of_unlike_sites_e": {"Au1": -1.68, "Au2": -2.13}, "mean_basin_volumes_Å3": {"Ca": 14.5, "Y": 18.8, "Au": 38.9}}, "structure": {"cell": {"a": 5.057, "c": 24.834}, "sites": [["Ca", "6c", 0, 0, 0.3733], ["Y", "6c", 0, 0, 0.123], ["Au", "3a", 0, 0, 0], ["Au", "6c", 0, 0, 0.2402]], "relaxed_in": "r²SCAN", "starting_structure": "a calculated one from the Alexandria database"}, "ground_state": {"method": "r²SCAN", "program": "our DFT code", "energy_above_hull_meV_per_atom": 97, "magnetic_order": "none"}, "run_times": {"this_property": ["Our DFT code, r²SCAN single point with Bader charges (7 atoms, 500 k-points): 18 s on 4 vCPUs (Intel Xeon)."]}}